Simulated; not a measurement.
{"material": "amorphous Ge₆₇Zr₂₂Ta₁₁ oxide", "family": "optical oxide films and glasses", "design": {"base": "Ge", "second": "Ta", "second_percent": 11, "third": "Zr", "third_percent": 22, "fourth": null, "fourth_percent": 0}, "nominal_atomic_percent": {"Ge": 21.93, "O": 67.27, "Ta": 3.6, "Zr": 7.2}, "method": "One cell of this glass, which learned potentials quenched from the melt and DFT then relaxed. One cell's values scatter about the glass's. Springs kept the hot anions from pairing. So fast a quench leaves more disorder than a real glass has, and the composition may really crystallise or unmix. VASP then calculated the cells in r²SCAN+rVV10 at one k-point, without spin. A cell counts as relaxed if no force is over 0.15 eV/Å. A learned potential proposes how the ions follow a strain or a field, and directions in which it slides are pinned. That can leave one cell's modulus a fifth too high. The moduli are Voigt's averages, an upper bound. Neighbours are counted within 1.32 times the cation's usual distance to its three nearest anions, and their means are over the cations. The mean bond length averages each kind of bond's median. The formation energy is from the elements' crystals and molecules, whose runs had their own cutoff and k-meshes, with no correction. The electrons' responses are plain r²SCAN's. The spectrum is of independent electrons on a finer mesh, with the empty bands raised by HSE06's shift. Tauc's line is fitted where α is 30,000 to 200,000 per cm, and no gap is given where it ends well below the cells' lowest transitions. The index is at 633 nm, from ε∞ in a finite field, with that spectrum's dispersion.", "check_against_measurements": {"summary": "Against measurements on dense films and bulk glasses of oxides and oxynitrides, this method's mean error, and its root-mean-square error in a change, were: density 1% low and 5% (45 cases); Young's modulus 18% low and 21% (29 cases); index 1% high and 3% (34 cases); dielectric constant κ 3% low and 37% (76 cases); Tauc gap 13% low and 23% (31 cases, and 1 with no value). Over amorphous materials of all sorts, they were 1% high and 2% for 50 bond lengths, and 1% high and 13% for 53 coordination numbers. No formation energy or thermal conductivity was compared.", "properties": {"density": {"bar": "met", "least_change_taken_as_resolved": "12%"}, "Young's modulus": {"bar": "missed, with an error in a change of 21% (23% among films), against a bar of 11% and 64% for predicting no change", "least_change_taken_as_resolved": "26%"}, "refractive index": {"bar": "missed, with an error in a change of 4.1% among films, against a bar of 3.5% and 19% for predicting no change", "least_change_taken_as_resolved": "7%"}, "dielectric constant κ": {"bar": "missed, with an error in a change of 37% (45% among films), against a bar of 15% and 90% for predicting no change", "least_change_taken_as_resolved": "57%"}, "Tauc gap": {"bar": "missed, with an error in a change of 23%, against a bar of 9% and 39% for predicting no change", "least_change_taken_as_resolved": "26%"}, "mean bond length": {"bar": "missed, with an error in a change of 2.7% among films, against a bar of 2% and 22% for predicting no change", "least_change_taken_as_resolved": "4%"}, "mean coordination number": {"bar": "missed, with an error in a change of 13% (15% among films), against a bar of 10% and 69% for predicting no change", "least_change_taken_as_resolved": "17%"}}}, "atoms_in_the_cell": {"Ge": 22, "O": 68, "Ta": 4, "Zr": 7}, "density_g_per_cm3": 4.484, "youngs_modulus_gpa": 58.911, "mean_coordination": 4.636, "mean_bond_length_angstrom": 1.868, "formation_energy_ev_per_atom": -2.279, "static_dielectric_constant": 9.612, "refractive_index": 1.799, "tauc_gap_ev": 5.195, "bulk_modulus_gpa": 40.202, "shear_modulus_gpa": 23.456, "electronic_dielectric_constant": 3.15, "hse06_gap_between_levels_at_gamma_ev": 4.921, "failures": [], "structure_from_the_learned_potential": {"cubic_cell_side_angstrom": 11.497, "positions_angstrom": {"Ge": [[8.224, 9.034, 5.876], [10.296, 9.461, 10.322], [3.198, 1.052, 4.776], [7.102, 10.495, 8.302], [1.577, 9.054, 8.995], [9.621, 6.418, 6.393], [7.448, 7.989, 10.405], [4.464, 3.839, 5.123], [9.766, 3.942, 9.67], [5.731, 6.781, 5.613], [2.569, 1.507, 1.702], [10.237, 3.508, 5.35], [8.887, 0.722, 9.902], [4.907, 3.694, 8.293], [7.915, 1.447, 1.3], [10.655, 6.746, 2.329], [0.632, 3.756, 2.696], [9.119, 4.384, 1.267], [1.925, 6.328, 1.426], [7.393, 5.49, 8.205], [1.324, 7.609, 4.175], [0.298, 4.573, 7.679]], "O": [[7.947, 0.677, 2.841], [1.037, 9.372, 4.087], [8.264, 0.356, 11.491], [9.356, 5.038, 5.278], [6.763, 9.539, 9.792], [0.076, 6.432, 3.809], [8.15, 10.428, 4.792], [2.445, 7.547, 2.704], [7.575, 0.621, 8.736], [2.832, 6.228, 0.003], [9.171, 4.801, 11.07], [10.543, 11.228, 5.547], [1.844, 7.291, 5.731], [9.21, 2.631, 1.411], [4.159, 5.287, 8.702], [4.476, 7.739, 6.49], [9.188, 2.173, 4.926], [4.242, 2.379, 9.273], [6.561, 8.511, 5.754], [8.939, 4.565, 8.279], [4.314, 9.315, 4.092], [0.577, 9.778, 7.764], [10.205, 10.038, 0.489], [6.536, 3.993, 8.804], [6.319, 6.731, 3.939], [3.978, 2.52, 1.646], [5.355, 0.287, 10.672], [7.18, 8.003, 0.63], [4.884, 3.928, 11.226], [2.256, 7.514, 8.578], [5.547, 10.411, 7.56], [1.008, 2.218, 1.944], [4.286, 9.741, 1.03], [10.581, 0.021, 2.937], [8.427, 9.745, 7.459], [4.145, 5.548, 5.401], [9.727, 2.219, 9.88], [1.996, 4.819, 2.346], [6.373, 5.54, 6.698], [6.363, 2.187, 0.859], [4.743, 3.065, 6.67], [0.168, 3.436, 4.318], [1.402, 10.087, 1.505], [11.169, 6.148, 7.133], [10.792, 4.642, 1.96], [9.168, 8.152, 10.088], [1.953, 4.635, 7.247], [5.303, 5.928, 1.279], [2.867, 1.054, 0.03], [9.051, 6.259, 1.913], [4.58, 0.18, 5.316], [0.39, 8.801, 10.264], [6.875, 6.44, 9.721], [4.879, 7.897, 10.441], [0.334, 6.945, 1.036], [11.458, 4.342, 9.387], [9.541, 7.942, 5.44], [10.954, 3.228, 6.905], [2.89, 10.012, 9.629], [3.18, 2.768, 4.484], [9.986, 10.933, 9.444], [1.727, 0.679, 5.58], [8.36, 6.886, 7.501], [2.884, 9.874, 6.451], [7.429, 4.591, 1.838], [2.924, 0.337, 3.026], [5.552, 3.787, 3.778], [10.296, 8.457, 2.71]], "Ta": [[4.604, 9.779, 5.952], [4.581, 1.913, 11.074], [9.265, 0.375, 4.298], [11.15, 9.98, 2.055]], "Zr": [[4.609, 5.967, 10.663], [5.5, 3.899, 1.791], [3.156, 9.672, 2.539], [0.86, 10.454, 5.956], [2.943, 6.39, 7.143], [6.97, 6.672, 2.098], [4.591, 9.851, 10.56]]}}, "structure_relaxed_by_dft": {"cubic_cell_side_angstrom": 11.445, "positions_angstrom": {"Ge": [[8.201, 8.965, 5.901], [10.287, 9.411, 10.319], [3.145, 1.048, 4.735], [7.121, 10.498, 8.284], [1.588, 9.018, 8.991], [9.611, 6.375, 6.344], [7.443, 7.955, 10.338], [4.362, 3.849, 5.071], [9.766, 3.956, 9.65], [5.679, 6.774, 5.594], [2.534, 1.45, 1.619], [10.187, 3.448, 5.345], [8.914, 0.746, 9.884], [4.863, 3.692, 8.217], [7.829, 1.41, 1.323], [10.609, 6.693, 2.359], [0.625, 3.676, 2.671], [9.047, 4.369, 1.287], [1.924, 6.253, 1.412], [7.361, 5.446, 8.147], [1.349, 7.566, 4.14], [0.334, 4.538, 7.646]], "O": [[7.87, 0.603, 2.848], [1.048, 9.334, 3.972], [8.208, 0.359, 11.436], [9.326, 4.992, 5.235], [6.767, 9.528, 9.763], [0.106, 6.367, 3.836], [8.023, 10.368, 4.832], [2.484, 7.479, 2.681], [7.645, 0.676, 8.66], [2.795, 6.128, 11.41], [9.134, 4.806, 11.038], [10.475, 11.041, 5.497], [1.775, 7.458, 5.765], [9.103, 2.617, 1.474], [4.143, 5.294, 8.629], [4.424, 7.736, 6.485], [9.111, 2.114, 4.98], [4.13, 2.414, 9.203], [6.527, 8.459, 5.77], [8.926, 4.546, 8.246], [4.261, 9.282, 4.106], [0.547, 9.693, 7.766], [10.163, 9.98, 0.539], [6.512, 3.932, 8.716], [6.261, 6.702, 3.925], [3.783, 2.659, 1.466], [5.411, 0.347, 10.482], [7.158, 7.98, 0.612], [4.98, 3.926, 11.099], [2.236, 7.454, 8.6], [5.566, 10.425, 7.534], [0.959, 2.147, 1.858], [4.343, 9.719, 1.034], [10.503, 0.041, 2.936], [8.43, 9.674, 7.483], [4.055, 5.566, 5.341], [9.773, 2.234, 9.908], [1.991, 4.761, 2.368], [6.301, 5.515, 6.666], [6.233, 2.105, 0.942], [4.679, 3.055, 6.599], [0.145, 3.319, 4.284], [1.427, 10.135, 1.477], [11.16, 6.117, 7.091], [10.748, 4.601, 1.947], [9.168, 8.094, 10.044], [1.979, 4.601, 7.155], [5.214, 5.94, 1.279], [2.96, 0.873, 0.013], [8.99, 6.195, 1.982], [4.564, 0.226, 5.292], [0.442, 8.763, 10.297], [6.842, 6.41, 9.655], [4.849, 7.899, 10.377], [0.337, 6.909, 1.055], [0.017, 4.353, 9.365], [9.536, 7.911, 5.409], [10.925, 3.185, 6.899], [2.908, 9.997, 9.568], [3.075, 2.771, 4.439], [10.012, 10.899, 9.446], [1.653, 0.595, 5.457], [8.32, 6.848, 7.423], [2.889, 9.885, 6.503], [7.322, 4.595, 1.761], [2.994, 0.358, 2.978], [5.468, 3.76, 3.742], [10.267, 8.406, 2.726]], "Ta": [[4.596, 9.787, 5.948], [4.575, 1.918, 10.973], [9.175, 0.332, 4.313], [11.137, 9.948, 2.101]], "Zr": [[4.598, 5.966, 10.586], [5.399, 3.91, 1.761], [3.16, 9.637, 2.509], [0.852, 10.297, 5.931], [2.899, 6.404, 7.11], [6.911, 6.67, 2.084], [4.609, 9.868, 10.509]]}}, "run_times": ["melt and quench on the learned potential PET-MAD-S 1.6 (with VASP's single points, to correct its pressure), 6 runs (97 to 101 atoms): 6,823 to 13,607 s each on 4 vCPUs (AMD EPYC, Intel Xeon).", "r²SCAN+rVV10 relaxation in VASP, 6 runs (97 to 101 atoms): 485 to 2,442 s each on 16 vCPUs (AMD EPYC, Intel Xeon).", "r²SCAN response to a field in VASP, 4 runs (97 to 101 atoms): 1,902 to 3,336 s each on 16 vCPUs (AMD EPYC, Intel Xeon).", "r²SCAN+rVV10 force constants in VASP, 4 runs (97 to 101 atoms): 1,001 to 1,231 s each on 16 vCPUs (AMD EPYC, Intel Xeon).", "r²SCAN+rVV10 elastic constants in VASP, 6 runs (97 to 101 atoms): 1,698 to 3,103 s each on 16 vCPUs (AMD EPYC, Intel Xeon).", "HSE06 levels in VASP, 4 runs (97 to 101 atoms): 356 to 459 s each on 16 vCPUs (AMD EPYC).", "r²SCAN optical spectrum in VASP, 4 runs (97 to 101 atoms): 730 to 1,626 s each on 16 vCPUs (AMD EPYC, Intel Xeon)."]}